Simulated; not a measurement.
{"formula": "Cs2Na12S7", "space_group": "P-3", "property": "relaxed structure and formation energy", "method": {"name": "r²SCAN", "program": "dft", "known_error": "On compounds other than oxides and halides in our tests, it missed measured formation enthalpies by 0.06 eV per atom and volumes by 1.6% on average. Its competing phases and elements may have used any of our builds. Put on one zero, their energies agreed within 0.13 meV per atom in nine of ten, but about one magnetic run in fifty ended in another state."}, "notes": ["A learned potential took the relaxation's first steps, and DFT finished it. No distortion of lower symmetry was looked for, except any that an order of spins or orbitals brings, so the crystal may be unstable against one.", "The hull is built from a list of measured and predicted phases of these elements, in the same method. Most of those were relaxed by a learned potential and then loosely by DFT, which in a few left the potential's cell as it was.", "A label such as Na1 counts that element's sites, in the structure's order.", "The formation energy is relative to bcc Cs, bcc Na and orthorhombic S₈.", "Our list of phases has no other structure of this formula, so none was compared.", "The gap in r²SCAN is typically 20 to 30% too narrow, by our tests."], "values": {"formation_energy_eV_per_atom": -1.252, "energy_above_hull_meV_per_atom": 27, "cohesive_energy_eV_per_atom": 2.92, "band_gap_eV": 2.49, "gap_is_direct": true, "least_direct_gap_eV": 2.49, "density_g_per_cm3": 2.53, "volume_Å3_per_atom": 23.92, "magnetic_order": "none", "dimensions_of_bonding": 3, "is_polar": false, "nearest_neighbours_Å": {"Na–S": 2.69, "Cs–S": 3.61}, "neighbours": {"Cs": "6 S (3 at 3.61 and 3 at 3.63 Å) [CsS₆ trigonal prism]", "Na1": "4 S at 2.82 to 2.91 Å [NaS₄ tetrahedron, angles 105 to 118°]", "Na2": "4 S at 2.69 to 2.96 Å [NaS₄, with angles of 97 to 139°]", "S1": "6 Na at 2.69 Å", "S2": "7 Na at 2.80 to 2.96 Å and 2 Cs at 3.61 and 3.63 Å"}, "shortest_distances_of_other_pairs_Å": {"Na–Na": 3.16, "Cs–Na": 3.66}, "lowest_mixture_of_other_formulas": [{"formula": "Na2S", "space_group": "Fm-3m", "share_of_atoms": 0.714, "formation_energy_eV_per_atom": -1.274, "structure_is_from": "the Materials Project"}, {"formula": "CsNaS", "space_group": "P4/nmm", "share_of_atoms": 0.286, "formation_energy_eV_per_atom": -1.292, "structure_is_from": "the Materials Project"}], "energy_above_that_mixture_meV_per_atom": 27}, "structure": {"cell": {"a": 11.352, "c": 4.501}, "sites": [["Cs", "2d", "1/3", "2/3", 0.2468], ["Na", "6g", 0.0592, 0.4348, 0.7511], ["Na", "6g", 0.1159, 0.2499, 0.245], ["S", "1a", 0, 0, 0], ["S", "6g", 0.1041, 0.7031, 0.7435]], "relaxed_in": "r²SCAN", "before_relaxation": {"source": "a calculated one from the Alexandria database", "space_group": "P-3", "cell": {"a": 11.446, "c": 4.54}, "sites": [["Cs", "2d", "1/3", "2/3", 0.2474], ["Na", "6g", 0.0576, 0.4341, 0.751], ["Na", "6g", 0.1144, 0.2497, 0.2449], ["S", "1a", 0, 0, 0], ["S", "6g", 0.1057, 0.7037, 0.7432]]}}, "notes_on_the_results": {"notes": ["Through its 4 S, Na1 shares edges with 5 Na, and corners with 14 Na (Na–S–Na 105 to 144°). Through its 4 S, Na2 shares edges with 5 Na, and corners with 13 Na (Na–S–Na 72 to 180°). That count leaves out Cs.", "The relaxed crystal is itself among the listed phases, one from Alexandria.", "No moments survive from a start with parallel spins.", "The band gap is direct, at Γ. The valence bands are as high at M, to within 0.01 eV."]}, "run_times": {"relaxation_and_ground_state": ["The learned potential PET-MAD, first guess at the structure, which DFT may not use (21 atoms): 15 s on 4 vCPUs (AMD EPYC).", "r²SCAN single point (21 atoms, 20 k-points, spin-polarised): 15 s on 4 vCPUs (Intel Xeon).", "r²SCAN single point (21 atoms, 81 k-points): 7 s on 16 vCPUs (AMD EPYC).", "r²SCAN relaxation (21 atoms, 20 k-points, 5 steps): 7 s on 16 vCPUs (Intel Xeon).", "r²SCAN single point with band energies, 2 runs (21 atoms, 20 k-points): 5 s (bands at 25 k-points) and 9 s (bands at 39 k-points) on 16 vCPUs (AMD EPYC).", "Together these used 9.5 vCPU-minutes."]}}